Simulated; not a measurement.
{"formula": "V2O5", "space_group": "Cmcm", "property": "electric field gradients and quadrupole couplings", "method": {"name": "r²SCAN+rVV10", "program": "dft", "known_error": "In our tests on 74 crystals, 83 quadrupole couplings of various elements lay typically 10% from the measured ones, and within 25% four times in five, though small ones can be far off."}, "notes": ["The gradients are for atoms at rest. Vzz is the tensor's principal value of largest size. A coupling is the size of eQVzz/h, for the isotope's tabulated quadrupole moment Q (Stone, IAEA, INDC(NDS)-0833, 2021). A site's number counts its element's sites in the structure's order.", "The remaining notes are on the crystal's structure and ground state.", "In our tests on thirteen oxides of pentavalent V, the gap in r²SCAN was from 13% narrower than the measured one to 30% wider, and more often wider."], "caution": "Some of these results are doubtful; see the notes after them.", "structure": {"cell": {"a": 3.529, "b": 9.737, "c": 11.371}, "sites": [["V", "8f", 0, 0.2031, 0.1047], ["O", "4c", 0, 0.2706, 0.25], ["O", "8f", 0, 0.0433, 0.1197], ["O", "8f", 0, 0.2506, 0.5682]], "relaxed_in": "r²SCAN+rVV10", "starting_structure": "a calculated one from the Alexandria database"}, "values": {"sites": {"V": {"Vzz_1e21_V_per_m2": 0.46, "asymmetry": 0.28, "Vzz_axis": "at 73° to its shortest bond (to O)", "isotope": "51V", "quadrupole_coupling_size_MHz": 0.579, "highest_NQR_line_MHz": 0.123}, "O1": {"Vzz_1e21_V_per_m2": -4.8, "asymmetry": 0.03, "isotope": "17O", "quadrupole_coupling_size_MHz": 2.97, "highest_NQR_line_MHz": 0.891}, "O2": {"Vzz_1e21_V_per_m2": -1.18, "asymmetry": 0.85, "isotope": "17O", "quadrupole_coupling_size_MHz": 0.732, "highest_NQR_line_MHz": 0.198}, "O3": {"Vzz_1e21_V_per_m2": -4.55, "asymmetry": 0.79, "isotope": "17O", "quadrupole_coupling_size_MHz": 2.82, "highest_NQR_line_MHz": 0.772}}}, "measured": ["Measured on V2O5 (Pmmn): field gradient asymmetry 0.04 (for V, by nuclear magnetic resonance, on a single crystal).", "Measured on V2O5 (Pmmn): quadrupole coupling 0.805 MHz (for V, for ⁵¹V, by nuclear magnetic resonance, on a single crystal)."], "ground_state": {"method": "r²SCAN+rVV10", "program": "dft", "energy_above_hull_meV_per_atom": 58, "magnetic_order": "none"}, "notes_on_the_results": {"notes": ["By Löwdin's projections, V's d orbitals hold 3.22 electrons, and dxy + dx²−y² − (dxz + dyz)/2 − dz² is +0.13, with z along the axis of Vzz. These counts move charge from anions to cations, so they compare only between sites with like neighbours, and to about 0.03 electron. A positive imbalance makes Vzz more positive, but uneven p orbitals, which aren't counted, often outweigh it.", "Where the asymmetry is near 1, Vzz's sign and axis say little.", "The remaining notes are on the crystal's structure and ground state.", "The crystal lies 58 meV per atom above another structure of this formula, one from our own calculations in space group P4/n.", "Another structure of this formula, a measured one (COD 2020756) in space group Pmmn, lies 44 meV per atom below the crystal."]}, "run_times": {"this_property": ["r²SCAN+rVV10 single point with electric field gradients (14 atoms, 192 k-points): 18 s on 4 vCPUs (AMD EPYC).", "r²SCAN+rVV10 single point (14 atoms, 192 k-points): 23 s on 4 vCPUs (AMD EPYC).", "Together these used 2.7 vCPU-minutes."]}}